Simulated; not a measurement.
{"formula": "KZnUN3", "space_group": "P2_1/m", "property": "electric field gradients and quadrupole couplings", "method": {"name": "r²SCAN", "program": "dft", "known_error": "In our tests on 74 crystals, 83 quadrupole couplings of various elements lay typically 10% from the measured ones, and within 25% four times in five, though small ones can be far off."}, "notes": ["The gradients are for atoms at rest. Vzz is the tensor's principal value of largest size. A coupling is the size of eQVzz/h, for the isotope's tabulated quadrupole moment Q (Stone, IAEA, INDC(NDS)-0833, 2021). A site's number counts its element's sites in the structure's order. The gradients are calculated with harder PAW data than usual, which can change the gradients at elements other than U by about a tenth.", "Spin–orbit coupling is left out, which can move the gradients at and beside U. In our tests it moved some heavy elements' by next to nothing, and Bi's in Bi₂Se₃ by over half.", "The remaining notes are on the crystal's structure and ground state.", "In our tests against measurement, r²SCAN bound U₂N₃ too strongly, by 0.12 to 0.15 eV per atom, though it had UN's formation energy right.", "The gap in r²SCAN is typically 20 to 30% too narrow, by our tests.", "With spin–orbit coupling a gap in r²SCAN is usually too narrow, so it needn't be nearer the real one than the gap without."], "caution": "Some of these results are doubtful; see the notes after them.", "structure": {"cell": {"a": 6.924, "b": 3.54, "c": 8.901, "beta": 109.55}, "sites": [["K", "2e", 0.1603, 0.25, 0.2073], ["Zn", "2e", 0.8556, 0.25, 0.4425], ["U", "2e", 0.3629, 0.25, 0.8275], ["N", "2e", 0.0574, 0.25, 0.6605], ["N", "2e", 0.5755, 0.25, 0.2906], ["N", "2e", 0.665, 0.25, 0.021]], "relaxed_in": "r²SCAN", "starting_structure": "a calculated one from the Alexandria database"}, "values": {"sites": {"K": {"Vzz_1e21_V_per_m2": -4.42, "asymmetry": 0.03, "isotope": "39K", "quadrupole_coupling_size_MHz": 6.44, "highest_NQR_line_MHz": 3.22}, "Zn": {"Vzz_1e21_V_per_m2": -10.0, "asymmetry": 0.47, "isotope": "67Zn", "quadrupole_coupling_size_MHz": 29.6, "highest_NQR_line_MHz": 8.54}, "U": {"Vzz_1e21_V_per_m2": 72.7, "asymmetry": 0.48, "Vzz_axis": "at 66° to its shortest bond (to N)"}, "N1": {"Vzz_1e21_V_per_m2": -1.05, "asymmetry": 0.36, "isotope": "14N", "quadrupole_coupling_size_MHz": 0.517, "highest_NQR_line_MHz": 0.434}, "N2": {"Vzz_1e21_V_per_m2": 1.95, "asymmetry": 0.99, "isotope": "14N", "quadrupole_coupling_size_MHz": 0.962, "highest_NQR_line_MHz": 0.96}, "N3": {"Vzz_1e21_V_per_m2": 1.29, "asymmetry": 0.08, "isotope": "14N", "quadrupole_coupling_size_MHz": 0.636, "highest_NQR_line_MHz": 0.489}}}, "ground_state": {"method": "r²SCAN", "program": "dft", "energy_above_hull_meV_per_atom": 48, "magnetic_order": "none"}, "notes_on_the_results": {"notes": ["Where the asymmetry is near 1, Vzz's sign and axis say little."]}, "run_times": {"this_property": ["r²SCAN single point with electric field gradients (12 atoms, 192 k-points, 800 eV cutoff): 3.0 min on 4 vCPUs (Intel Xeon)."]}}